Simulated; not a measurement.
{"formula": "GeVO4", "space_group": "I4_1md", "property": "magnetic ordering temperature, exchange couplings and magnons", "method": {"name": "r²SCAN+U (U = 1 eV on V) fit to collinear orders' energies, with a classical Monte Carlo", "program": "The DFT code and UppASD 6.0.2", "known_error": "On oxides and fluorides with a U it was mostly too low, and came within a quarter of the measured ordering temperature for 7 of 9 in our first test but only 1 of 11 in a second, where it gave 0.1 to 2 times the measured one, and it was far too high for a ferromagnetic iodide."}, "notes": ["These values belong to the calculated collinear order, which may well not be the real one, and another order would have others.", "The couplings are from the energies of collinear orders, with the relaxed crystal held. 13 runs were made, in cells of up to 24 atoms. The k-meshes have 36 to 72 points.", "The model leaves out anisotropy, which can hold a collinear order against a small gain.", "The Curie–Weiss temperature is much rougher than an ordering temperature, and can have the wrong sign where couplings compete.", "A coupling's neighbours are the number of such pairs that an atom of its first site has, on average.", "With the same couplings, quantum spins S would have mean-field and Curie–Weiss temperatures (S + 1)/S times as large as these classical ones.", "With a U the couplings and magnons may still be too strong. Classical spins order too low, which can hide that in the temperature.", "The remaining notes are on the crystal's structure and ground state.", "r²SCAN+U can choose the wrong magnetic order, or give one to a crystal that really has none.", "A U can give moments to a compound with one d electron that really has none, as it does the metal SrVO₃, and VO₂, whose ions really pair."], "caution": "Some of these results are doubtful; see the notes after them.", "values": {"neel_temperature_K": null, "mean_field_temperature_K": null, "curie_weiss_temperature_K": -1.9, "model_keeps_the_order": false, "magnon_bandwidth_meV": null, "mean_spins_with_what_they_induce_μB": {"V": 1.0}, "chief_couplings": [{"pair": "V–V", "distance_Å": 3.45, "neighbours": 4, "spins": "25% opposed", "J_meV": 0.73}, {"pair": "V–V", "distance_Å": 5.31, "neighbours": 8, "spins": "half opposed", "J_meV": 0.07}, {"pair": "V–V", "distance_Å": 5.41, "neighbours": 4, "spins": "75% opposed", "J_meV": -0.5}, {"pair": "V–V", "distance_Å": 5.9, "neighbours": 2, "spins": "opposed", "J_meV": -0.87}, {"pair": "V–V", "distance_Å": 6.24, "neighbours": 2, "spins": "half opposed", "J_meV": -0.13}]}, "structure": {"cell": {"a": 6.237, "c": 5.897}, "sites": [["Ge", "4a", 0, 0, 0], ["V", "4a", 0, 0, 0.4977], ["O", "8b", 0, 0.1944, 0.2452], ["O", "8b", 0, 0.1993, 0.7611]], "relaxed_in": "r²SCAN+U (U = 1 eV on V)", "starting_structure": "a calculated one from the Alexandria database"}, "ground_state": {"method": "r²SCAN+U", "program": "dft", "energy_above_hull_meV_per_atom": 0, "magnetic_order": "antiferromagnetic"}, "notes_on_the_results": {"notes": ["They are fitted to E = −Σ J e·e over pairs of unit vectors, so a positive J favours parallel spins. There are 6 couplings, out to 6.2 Å, which take in those of longer bonds. Of the couplings, 1 is too small to tell from none, and taken as none. The fit misses the energies by 0.01 meV per spin, where those energies span 3.4 meV per spin.", "All of one atom's couplings add up to: V +4.20 meV. In such a sum each counts as positive where it favours this order. In the model, parallel spins lie 2.3 meV per spin above this order, with the structure held.", "Cooled in UppASD, the model ends in a spiral or canted state, 0.38 meV per spin below this order. That gain is 15.4% of the cooled state's energy. In that state the V–V pairs at 3.45 Å that are opposed in this order have a mean cosine of +0.71, and the V–V pairs at 5.41 Å that are parallel in this order have a mean cosine of −0.71.", "In a classical Monte Carlo (UppASD) the cooled state orders at 11 K, against 19 K in mean field. Since that state isn't the collinear order that was calculated, neither of its temperatures is given as a value."]}, "run_times": {"this_property": ["r²SCAN+U single point, 13 runs (spin-polarised): from 13 s (12 atoms, 72 k-points) to 42 s (24 atoms, 48 k-points) on 4 vCPUs (AMD EPYC), summing to 6.0 min.", "UppASD, classical Heisenberg Monte Carlo temperature scan with the model's ground state (4 spins and 40 couplings per cell, supercells of some thousands of spins): 47 s on 16 vCPUs (AMD EPYC).", "Together these used 37 vCPU-minutes."]}}